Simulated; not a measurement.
{"formula": "Ti8MoBi2", "space_group": "C2/m", "property": "magnetic ground state among collinear orders", "method": {"name": "r²SCAN", "program": "dft", "known_error": "On metals with no moment on V to Ni or in an f shell in our tests, it told rightly whether a magnet has a net moment or is an antiferromagnet in 4 of 7, gave moments to 7 of 18 that have no magnetic order, and made weak magnets' moments several times too large. Its competing phases and elements may have used any of our builds. Put on one zero, their energies agreed within 0.13 meV per atom in nine of ten, but about one magnetic run in fifty ended in another state."}, "notes": ["The moments are spins alone, and a site's is that within a sphere whose radius is about 0.4 of its atom's shortest bond.", "A label such as Ti1 counts that element's sites, in the structure's order.", "The values with spin–orbit coupling rest on a further run, with no atom moved and the spins started along c. All the others leave it out.", "r²SCAN can give a metal moments that are too large, or that the real one lacks, and can choose the wrong order."], "caution": "Some of these results are doubtful; see the notes after them.", "structure": {"cell": {"a": 14.575, "b": 4.77, "c": 6.293, "beta": 110.36}, "sites": [["Ti", "4i", 0.0988, 0, 0.4127], ["Ti", "4i", 0.1442, 0, 0.893], ["Ti", "4i", 0.3344, 0, 0.8327], ["Ti", "4i", 0.4954, 0, 0.2462], ["Mo", "2a", 0, 0, 0], ["Bi", "4i", 0.3086, 0, 0.3295]], "relaxed_in": "r²SCAN", "starting_structure": "a calculated one from the Alexandria database"}, "values": {"magnetic_order": "antiferromagnetic", "kind_of_order_is_decided_in_this_method": true, "net_moment_μB_per_formula_unit": 0.0, "site_moments_μB": {"Ti1": [0.54, -0.54], "Ti2": [0.39, -0.39], "Ti3": [1.01, -1.01], "Ti4": [0.19, -0.19]}, "with_spin_orbit": {"sizes_of_spin_moments_μB": {"Ti": {"from": 0.19, "to": 1.02}}}, "without_it_on_the_same_k_points": {"sizes_of_spin_moments_μB": {"Ti": {"from": 0.19, "to": 1.02}}}, "list_of_orders": [{"order": "the ground state's order (spins opposed in none of the Ti1–Ti2 pairs at 2.84 Å, 1/3 of the Ti2–Ti3 pairs at 2.93 Å, all of the Ti1–Ti3 pairs at 3.17 Å, all of the Ti1–Ti2 pairs at 3.31 Å and all of the Ti1–Ti1 pairs at 3.43 Å)", "energy_meV_per_magnetic_atom": -13.2}, {"order": "spins opposed in none of the Ti1–Ti3 pairs at 3.17 Å and all of the Ti1–Ti1 pairs at 3.43 Å (0.4 to 0.9 μB on only 2/3 of the Ti)", "energy_meV_per_magnetic_atom": -6.3}, {"order": "spins opposed in 1/3 of the Ti2–Ti3 pairs at 2.93 Å (0.2 to 0.9 μB on only 2/3 of the Ti)", "energy_meV_per_magnetic_atom": -5.4}, {"order": "spins opposed in all of the Ti1–Ti2 pairs at 2.84 Å, 1/3 of the Ti2–Ti3 pairs at 2.93 Å, all of the Ti1–Ti3 pairs at 3.17 Å, none of the Ti1–Ti2 pairs at 3.31 Å and all of the Ti1–Ti1 pairs at 3.43 Å (0.2 to 0.9 μB on Ti)", "energy_meV_per_magnetic_atom": -5.3}, {"order": "parallel spins (0.2 to 0.9 μB on only 2/3 of the Ti)", "energy_meV_per_magnetic_atom": 0}]}, "ground_state": {"method": "r²SCAN", "program": "dft", "energy_above_hull_meV_per_atom": 81}, "notes_on_the_results": {"notes": ["By their coarse meshes of k-points, the list's energies can be several meV off.", "Spins are opposed in all of the Ti1–Ti3 pairs at 3.17 Å and in all of the Ti1–Ti1 pairs at 3.42 Å.", "This is the lowest state found from 13 collinear starts. The list's distances and energies, per magnetic atom, are from rougher runs with fewer k-points, on the structure relaxed from parallel spins. With the two compared states relaxed and with the full k-points, this state lies 20 meV per magnetic atom below parallel spins. The list leaves out further states, from −4.2 up. The atoms that count as magnetic here are half of the Ti."]}}